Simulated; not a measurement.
{"formula": "Cu2HgSiTe4", "space_group": "I-42m", "property": "point defect", "of": {"defect": "La on Hg's site"}, "method": {"name": "DD-RSH-CAM supercell at one k-point, with the atoms relaxed from where r²SCAN+rVV10 left them after a search in PBEsol, and corrected for its size, with r²SCAN+rVV10's changes of energy in a larger supercell of 128 atoms", "program": "VASP 6.6.1, with our DFT code for the band gap and the permittivities, and pydefect 0.10.1 for the correction", "known_error": "Seventeen donors' levels were 0.19 eV from measured ones on average, but the six deeper than 0.1 eV were 0.4 off and the worst 1.7; those tests had no larger supercell and no relaxation in the hybrid."}, "notes": ["Those differ slightly, which adds to the error of any difference between the runs, and can by itself fail a check.", "Charges from +1 to −1 were calculated, in a supercell of 48 atoms whose images lie 11.3 Å apart. There, at one mean-value k-point, away from Γ, VASP relaxed twelve defect structures with PBEsol, and then, with r²SCAN+rVV10, the best at each charge that the defect held. A relaxation stops, often at its first step in the second functional, once it is predicted to gain under 4 meV more in the first or 8 meV in the second, and that gain is counted. One that runs out of steps may have up to 50 meV left. The size correction (after Kumagai and Oba) uses a static permittivity of 13.5 to 16.0 by axis, from our DFT code's perturbation theory with r²SCAN. That functional gives this crystal a direct gap of only 0.36 eV, so the permittivity is a rough one, from a coarse k-mesh that avoids the points of high symmetry.", "The remaining notes are on the crystal's structure and ground state.", "The ground state's two gaps alone don't show whether spin–orbit coupling has inverted the bands.", "r²SCAN+rVV10 puts Cu's and Ag's filled d levels too high, so such a compound's gap is typically 0.6 to 1.1 eV too narrow, and can close.", "With spin–orbit coupling a gap in r²SCAN+rVV10 is usually too narrow, unless the bands are inverted, so it needn't be nearer the real one than the gap without."], "caution": "Some of these results are doubtful; see the notes after them.", "values": {"stable_charges": null, "transition_levels": null}, "structure": {"cell": {"a": 6.116, "c": 11.78}, "sites": [["Cu", "4d", 0, 0.5, 0.25], ["Hg", "2a", 0, 0, 0], ["Si", "2b", 0, 0, 0.5], ["Te", "8i", 0.2295, 0.2295, 0.3646]], "relaxed_in": "r²SCAN+rVV10", "starting_structure": "a calculated one from the Materials Project"}, "ground_state": {"method": "r²SCAN+rVV10", "program": "our DFT code", "energy_above_hull_meV_per_atom": 0, "magnetic_order": "none"}, "notes_on_the_results": {"notes": ["VASP then relaxed the perfect cell and three of the defect's structures in DD-RSH-CAM, on the same lattice but without dispersion forces. The perfect cell's atoms moved by up to 0.05 Å, which gained 0.23 eV, and the defect's structures were given the same moves beforehand. The valence-band top is the perfect cell's highest level, moved by r²SCAN's step from its k-point to the true top. The gap of 0.97 eV is DD-RSH-CAM's by our DFT code on r²SCAN's structure, less the 0.03 eV by which relaxing narrowed it at the cell's k-point. These values leave out spin–orbit coupling, which narrows the ground state's gap by 0.16 eV. DD-RSH-CAM's share of exact exchange falls from 100% at short range to 7% at long range, which is the inverse of the crystal's electronic permittivity, and is half way between at 0.4 Å. In our tests DD-RSH-CAM gives Cu₂O its measured gap, but makes those of CuCl, CuBr and CuI 0.5 to 0.8 eV too wide.", "With r²SCAN+rVV10, VASP also relaxed the states that are stable or nearly so in a larger supercell, of 128 atoms whose images lie 17.0 Å apart, and corrected them likewise. That changed their energies by +0.11 eV at +1 and +0.19 eV at 0. DD-RSH-CAM wasn't run in that cell, and its energies at those charges are given the same changes.", "Its levels in DD-RSH-CAM aren't settled, since not every run finished soundly.", "Counting from the valence-band top, the study from r²SCAN+rVV10's energies, in HSE06's gap of 0.8 eV, has (+1/0) shallow, under 0.01 eV from the conduction-band bottom by a hydrogen-like model.", "These further numbers aren't settled. A state at a charge of −1 isn't counted, since in the hybrid even the atoms far from the defect moved a long way. If it is counted, then by DD-RSH-CAM's own states, at +1, 0 and −1, the charge is +1 throughout the gap, and the uncounted state at a charge of −1 misses being stable by 0.43 eV."]}, "run_times": {"this_property": ["Our DFT code, r²SCAN DFPT permittivity and Born charges with their ground state (8 atoms, 200 k-points, further k-points of its own for the field's response): 53 s on 16 vCPUs (AMD EPYC).", "Our DFT code, RPA@r²SCAN dielectric matrix at one q-point with its ground state (8 atoms, 4 k-points, 919 empty bands, 150 eV screening cutoff): 28 s on 16 vCPUs (AMD EPYC).", "Our DFT code, DD-RSH-CAM single point (8 atoms, 75 k-points): 74 s on 16 vCPUs (AMD EPYC).", "Our DFT code, DD-RSH-CAM's screened stand-in single point with band energies (8 atoms, 75 k-points, bands at 1 k-point): 93 s on 16 vCPUs (AMD EPYC).", "Our DFT code, r²SCAN single point, 2 runs (8 atoms): 7 s (75 k-points) and 16 s (200 k-points) on 4 vCPUs (AMD EPYC).", "Our DFT code, r²SCAN single point with band energies, 4 runs (8 atoms, 5×5×5 k-mesh): from 11 s (bands at 3 k-points) to 19 s (bands at 70 k-points) on 4 vCPUs (AMD EPYC), summing to 55 s.", "Our DFT code, HSE06 single point with band energies (8 atoms, 75 k-points, bands at 2 k-points): 59 s on 16 vCPUs (AMD EPYC).", "Our DFT code, HSE06 single point (8 atoms, 75 k-points): 40 s on 16 vCPUs (AMD EPYC).", "Our DFT code, r²SCAN DFPT permittivity and Born charges with their ground state (8 atoms, 75 k-points): 3.9 min on 16 vCPUs (AMD EPYC).", "Our DFT code, r²SCAN DFPT Γ-point phonons with their ground state (8 atoms, 75 k-points): 12 min on 16 vCPUs (AMD EPYC).", "pydefect, finite-size charge corrections, 13 runs: 2 to 4 s each on 4 vCPUs (AMD EPYC), summing to 36 s.", "Its runs, timed or not, include those on the perfect crystal, and the semilocal search for the defect's structures."]}}